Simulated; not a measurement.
{"formula": "CoTe2", "space_group": "Pa-3", "property": "electric field gradients and quadrupole couplings", "method": {"name": "r²SCAN", "program": "dft", "known_error": "In our tests on 74 crystals, none a known magnet or with a U, 83 quadrupole couplings lay typically 10% from the measured ones, but small ones can be far off, and in four salts with nearly degenerate d orbitals Fe's Mössbauer splittings were mostly 1.6 to 3 times too large."}, "notes": ["The gradients are for atoms at rest. Vzz is the tensor's principal value of largest size. A coupling is the size of eQVzz/h, for the isotope's tabulated quadrupole moment Q (Stone, IAEA, INDC(NDS)-0833, 2021).", "Spin–orbit coupling is left out, which can move the gradients at and beside Te. In our tests it moved some heavy elements' by next to nothing, and Bi's in Bi₂Se₃ by over half.", "The gradients are those of the magnetic state, whose order, uneven filling of the orbitals or slight distortion can give a site a gradient or an asymmetry that the structure's symmetry forbids. Where it makes a site's atoms differ, the largest is given. An NQR line leaves out the hyperfine field of that order, which would split it.", "The remaining notes are on the crystal's structure and ground state.", "A real form can lie above another if it is made at high pressure or temperature. DFT can also misrank two forms, as r²SCAN puts rutile above anatase, and hcp Co above bcc.", "r²SCAN can give a metal moments that are too large, or that the real one lacks, and can choose the wrong order."], "caution": "Some of these results are doubtful; see the notes after them.", "structure": {"cell": {"a": 6.376}, "sites": [["Co", "4a", 0, 0, 0], ["Te", "8c", 0.3704, 0.3704, 0.3704]], "relaxed_in": "r²SCAN", "starting_structure": "a calculated one from the Materials Project"}, "values": {"sites": {"Co": {"Vzz_1e21_V_per_m2": -2.93, "asymmetry": 0.0, "Vzz_axis": "along ⟨111⟩", "isotope": "59Co", "quadrupole_coupling_size_MHz": 29.7, "highest_NQR_line_MHz": 6.37}, "Te": {"Vzz_1e21_V_per_m2": 32.3, "asymmetry": 0.0}}}, "ground_state": {"method": "r²SCAN", "program": "dft", "energy_above_hull_meV_per_atom": 22, "magnetic_order": "ferromagnetic"}, "notes_on_the_results": {"notes": ["Among the atoms of Co, Vzz lies along 4 different directions.", "By Löwdin's projections, Co's d orbitals hold 7.94 electrons, and dxy + dx²−y² − (dxz + dyz)/2 − dz² is −0.12, with z along the axis of Vzz. These counts move charge from anions to cations, so they compare only between sites with like neighbours, and to about 0.03 electron. A positive imbalance makes Vzz more positive, but uneven p orbitals, which aren't counted, often outweigh it.", "At Te, a coarser mesh of k-points may change the gradient by up to a quarter, or by 0.04 × 10²¹ V/m² where it is small.", "The remaining notes are on the crystal's structure and ground state.", "The crystal lies 22 meV per atom above another structure of this formula, a measured one (COD 1011357) in space group Pnnm."]}, "run_times": {"this_property": ["r²SCAN single point with electric field gradients, 2 runs (12 atoms, spin-polarised): 24 s (432 k-points) and 35 s (686 k-points) on 16 vCPUs (AMD EPYC).", "r²SCAN single point (12 atoms, 432 k-points, spin-polarised): 37 s on 16 vCPUs (AMD EPYC).", "Together these used 26 vCPU-minutes."]}}